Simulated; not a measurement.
{"material": "A free film of anatase (I4₁/amd) TiO2 with (101) faces, 6 layers of cations thick, in a 2×1 cell, at its crystal's own lattice, bare, doped with 1 × (1 Si for Ti) in the cell", "series": ["A free film of TiO2, 6 layers of cations thick, with 4 in each, at its crystal's own lattice, doped with 1 × (1 Si for Ti) in the cell. What changes is the phase and its face.", "A free film of anatase (I4₁/amd) TiO2 with (101) faces, 6 layers of cations thick, in a 2×1 cell, at its crystal's own lattice, bare, doped with 1 × (a dopant's neutral group) in the cell. What changes is the dopant."], "method": "Plane-wave PAW DFT in VASP 6.6.1, with static nuclei and a 600 eV cutoff, on a neutral periodic film of Ti23SiO48 with 14 Å of vacuum and a dipole correction. It was cut from the crystal's r²SCAN+rVV10 structure (indexed on a cell of 3.775, 3.775 and 9.530 Å at 90.0°, 90.0° and 90.0°), with a face of 7.549 × 5.462 Å at 69.8°. Energies are on a 1×3 k-mesh that is shifted off Γ. Levels are on a 2×2 one with Γ, which can miss a band's edge, and so are HSE06's energies, as differences from r²SCAN+rVV10's. One-shot HSE06 is HSE06's energy and levels on r²SCAN+rVV10's orbitals, without self-consistency. There is no vibrational energy, substrate or electrode. The cell has 24 cation sites, 4 in each layer, so the dopants aren't dilute. At each depth the learned potential PET-MAD, with an electrostatic term of ours, searched their sites and surroundings, from the undoped film's r²SCAN+rVV10 structure. The dopants stay in the named layers of cations, or for an anion beside them, and anything that only balances their charge may lie about a layer further. The middle is only 2 layers under a face's, so it isn't the bulk. It is both central layers, which dopants may share, so the sign of the vacuum's step there can depend on which the search took. r²SCAN+rVV10 relaxed the lowest few, with every atom free and steps from PET-MAD, and the other functionals' values are single points on the lowest that keeps the phase, or failing that the lowest. For the solution energy the undoped film takes up 1 cation of α-cristobalite and gives off 1 cation of rutile TiO2. By our own mark, a doped film keeps its phase if the bonds of the half of its cations that lie furthest from the dopants are, as vectors, within 0.16 Å of the undoped film's on average.", "known_errors": ["r²SCAN+rVV10's segregation energies, against 4 estimated from annealed surfaces (Y in ZrO2 and Al2O3, Ca in MgO and Mg in Al2O3): 143% off on average (our mark is 50%), and 3 are too large in size; 4 of 4 have the right sign. This missed our marks. Their trends across dopants, and the solution energies, are unchecked.", "The crystals' ionisation energies in HSE06, one-shot or self-consistent, against 9 from photoemission on oxides and GaN: 7% off on average (our mark is 10%), and 3 are too large in size; the changes between them are 71% off (mark 50%), and 24 of 27 go the right way. This missed our marks.", "A search with twice the effort, from another seed, found a lower form, by over 0.05 eV a cell, in 3 of 35 of the dopants' depths that keep their phase. The largest gain was 1.05 eV a cell, or 70% of their mean solution energy.", "In PBEsol, Quantum ESPRESSO's energies for each area differ from VASP's by 1.1% on average, in 82 of our bare films.", "On average over the 83 of our bare TiO2 films that had both, one-shot HSE06 differs from self-consistent HSE06 by 1.2% in the energy for each area, -0.04 eV (-0.4%) in the ionisation energy and +0.40 eV (+10.1%) in the gap.", "All these functionals put the anatase, brookite and α-PbO₂-type crystals under rutile, but calorimetry has the first two 27 and 7 meV per cation over it (Ranade et al., 2002), so comparisons of TiO2's phases are biased against rutile.", "A dopant's own empty level may be further off. One-shot gaps are wider than self-consistent ones by 10% in TiO2, 32% in CeO2, and within 5% of them in our other compounds that had both.", "A doped film often has several nearly tied forms, and which is lowest can change the vacuum's step by 1 eV, or as much as its whole size."], "thickness_at_the_crystal's_density_nm": 2.11, "segregation_energy_eV_per_Si": {"about": "The film's energy with the dopants there, over that with them in its middle.", "in the top layer": {"r²SCAN+rVV10": 0.047, "r²SCAN": 0.034, "PBEsol": 0.137, "LDA": 0.156, "one-shot HSE06": 0.032, "methods_agree_on_the_sign": "yes"}, "in the second layer": {"r²SCAN+rVV10": -0.071, "r²SCAN": -0.077, "PBEsol": -0.07, "LDA": -0.069, "one-shot HSE06": -0.081, "methods_agree_on_the_sign": "yes"}}, "about_the_edges": "Against the vacuum beside each face. The film's own edges are its last filled and first empty levels, wherever in the film they lie.", "the_undoped_film's_own_edges_eV": {"r²SCAN+rVV10": {"top": {"ionisation_energy": 7.69, "electron_affinity": 5.09}, "bottom": {"ionisation_energy": 7.7, "electron_affinity": 5.1}, "gap": 2.6}, "one-shot HSE06": {"top": {"ionisation_energy": 8.38, "electron_affinity": 4.27}, "bottom": {"ionisation_energy": 8.39, "electron_affinity": 4.28}, "gap": 4.11}}, "about_the_sites": "Coordinations are Hoppe's effective ones, with their weighted bond lengths, and charges are Bader's.", "with_the_dopants": {"in the top layer": {"search": "PET-MAD relaxed 177 starts, of which 0 left the phase, and r²SCAN+rVV10 relaxed 3. Of PET-MAD's starts, 3 came from the forms that like dopants or hosts take. The others ended +0.25 and +0.30 eV from this one.", "r²SCAN+rVV10_change_in_the_bonds_far_from_them_A": 0.0, "that_change_in_each_layer_from_the_top_A": [0.15, 0.04, 0.01, 0.0, 0.0, 0.0], "solution_energy_eV_per_Si": {"r²SCAN+rVV10": 0.94, "r²SCAN": 1.075, "PBEsol": 0.875, "LDA": 0.752, "one-shot HSE06": 1.249, "methods_agree_on_the_sign": "yes"}, "change_from_the_undoped_film_in_the_top's_vacuum_over_the_bottom's_eV": {"r²SCAN+rVV10": 0.19, "r²SCAN": 0.19, "PBEsol": 0.18, "LDA": 0.17}, "the_film's_own_edges_eV": {"r²SCAN+rVV10": {"top": {"ionisation_energy": 7.89, "electron_affinity": 5.27}, "bottom": {"ionisation_energy": 7.71, "electron_affinity": 5.09}, "gap": 2.62}, "one-shot HSE06": {"top": {"ionisation_energy": 8.59, "electron_affinity": 4.46}, "bottom": {"ionisation_energy": 8.4, "electron_affinity": 4.27}, "gap": 4.13}}, "r²SCAN+rVV10_sites": [{"what": "Si", "depth_under_the_top_layer_A": -0.16, "coordination": 4.7, "bond_A": 1.737, "bader_charge_e": 3.2}]}, "in the second layer": {"search": "PET-MAD relaxed 177 starts, of which 0 left the phase, and r²SCAN+rVV10 relaxed 2. Of PET-MAD's starts, 3 came from the forms that like dopants or hosts take. The others ended +0.27 eV from this one.", "r²SCAN+rVV10_change_in_the_bonds_far_from_them_A": 0.01, "that_change_in_each_layer_from_the_top_A": [0.06, 0.11, 0.05, 0.02, 0.01, 0.01], "solution_energy_eV_per_Si": {"r²SCAN+rVV10": 0.821, "r²SCAN": 0.964, "PBEsol": 0.668, "LDA": 0.527, "one-shot HSE06": 1.136, "methods_agree_on_the_sign": "yes"}, "change_from_the_undoped_film_in_the_top's_vacuum_over_the_bottom's_eV": {"r²SCAN+rVV10": 0.0, "r²SCAN": 0.0, "PBEsol": 0.0, "LDA": 0.0}, "the_film's_own_edges_eV": {"r²SCAN+rVV10": {"top": {"ionisation_energy": 7.66, "electron_affinity": 5.04}, "bottom": {"ionisation_energy": 7.67, "electron_affinity": 5.04}, "gap": 2.63}, "one-shot HSE06": {"top": {"ionisation_energy": 8.37, "electron_affinity": 4.22}, "bottom": {"ionisation_energy": 8.38, "electron_affinity": 4.23}, "gap": 4.15}}, "r²SCAN+rVV10_sites": [{"what": "Si", "depth_under_the_top_layer_A": 3.08, "coordination": 5.9, "bond_A": 1.798, "bader_charge_e": 3.25}]}, "in the middle": {"search": "PET-MAD relaxed 177 starts, of which 0 left the phase, and r²SCAN+rVV10 relaxed 2. Of PET-MAD's starts, 3 came from the forms that like dopants or hosts take. The others ended +0.07 eV from this one.", "r²SCAN+rVV10_change_in_the_bonds_far_from_them_A": 0.02, "that_change_in_each_layer_from_the_top_A": [0.01, 0.02, 0.05, 0.11, 0.05, 0.02], "solution_energy_eV_per_Si": {"r²SCAN+rVV10": 0.893, "r²SCAN": 1.042, "PBEsol": 0.738, "LDA": 0.596, "one-shot HSE06": 1.217, "methods_agree_on_the_sign": "yes"}, "change_from_the_undoped_film_in_the_top's_vacuum_over_the_bottom's_eV": {"r²SCAN+rVV10": 0.03, "r²SCAN": 0.03, "PBEsol": 0.03, "LDA": 0.02}, "the_film's_own_edges_eV": {"r²SCAN+rVV10": {"top": {"ionisation_energy": 7.62, "electron_affinity": 5.01}, "bottom": {"ionisation_energy": 7.61, "electron_affinity": 5.0}, "gap": 2.61}, "one-shot HSE06": {"top": {"ionisation_energy": 8.32, "electron_affinity": 4.18}, "bottom": {"ionisation_energy": 8.3, "electron_affinity": 4.16}, "gap": 4.14}}, "r²SCAN+rVV10_sites": [{"what": "Si", "depth_under_the_top_layer_A": 10.85, "coordination": 5.9, "bond_A": 1.802, "bader_charge_e": 3.25}]}}, "r²SCAN+rVV10_structure_with_the_dopants_in_the_second_layer": {"cell_A": [[7.549, 0.0, 0.0], [1.887, 5.125, 0.0], [0.0, 0.0, 33.8]], "fractional_positions": {"O": "0.1803 0.2894 0.7922; 0.6768 0.2856 0.7878; 0.0286 0.8825 0.7713; 0.5307 0.8813 0.7688; 0.3504 0.5975 0.7499; 0.8522 0.5936 0.7495; 0.2052 0.1700 0.7220; 0.7120 0.1576 0.7165; 0.0971 0.6130 0.6902; 0.6079 0.5726 0.6876; 0.4604 0.1962 0.6634; 0.9416 0.1983 0.6632; 0.2756 0.9059 0.6483; 0.7670 0.9287 0.6477; 0.6415 0.4425 0.6218; 0.1276 0.4730 0.6204; 0.5301 0.8729 0.5884; 0.0315 0.8886 0.5871; 0.3871 0.4505 0.5613; 0.8868 0.4545 0.5601; 0.7093 0.1595 0.5449; 0.2101 0.1651 0.5442; 0.5650 0.7338 0.5183; 0.0672 0.7374 0.5175; 0.4609 0.1600 0.4843; 0.9595 0.1611 0.4836; 0.8175 0.7309 0.4575; 0.3173 0.7315 0.4573; 0.6395 0.4419 0.4409; 0.1400 0.4419 0.4407; 0.4964 0.0153 0.4144; 0.9963 0.0152 0.4139; 0.3898 0.4421 0.3807; 0.8897 0.4422 0.3805; 0.2463 0.0159 0.3537; 0.7463 0.0157 0.3537; 0.5691 0.7244 0.3375; 0.0692 0.7245 0.3373; 0.4244 0.3039 0.3102; 0.9243 0.3040 0.3100; 0.3149 0.7422 0.2779; 0.8146 0.7422 0.2779; 0.1733 0.3081 0.2493; 0.6733 0.3081 0.2493; 0.4941 0.0248 0.2271; 0.9941 0.0248 0.2270; 0.3471 0.6127 0.2078; 0.8471 0.6130 0.2078", "Ti": "0.2544 0.9810 0.7658; 0.7563 0.9774 0.7618; 0.1205 0.5222 0.7505; 0.6187 0.5228 0.7471; 0.1846 0.2745 0.6654; 0.0418 0.8367 0.6446; 0.5450 0.8239 0.6444; 0.6195 0.5170 0.5665; 0.1187 0.5309 0.5636; 0.9774 0.0946 0.5405; 0.4784 0.0848 0.5404; 0.5492 0.8019 0.4616; 0.0493 0.8053 0.4604; 0.4090 0.3649 0.4374; 0.9083 0.3678 0.4373; 0.4783 0.0874 0.3566; 0.9784 0.0882 0.3561; 0.3392 0.6445 0.3350; 0.8388 0.6458 0.3349; 0.4046 0.3828 0.2498; 0.9046 0.3829 0.2496; 0.2691 0.9248 0.2334; 0.7690 0.9250 0.2333", "Si": "0.6864 0.2567 0.6653"}}, "run_times": ["a crystal's r²SCAN+rVV10 relaxation in VASP, with steps from PET-MAD, 2 runs (6 atoms): 218 to 370 s each on 8 vCPUs (AMD EPYC, Intel Xeon).", "a search of the faces with the learned potential PET-MAD, 4 runs (36 to 72 atoms): 168 to 471 s each on 16 vCPUs (AMD EPYC, Intel Xeon).", "a film's r²SCAN+rVV10 relaxation in VASP, with steps from PET-MAD (36 atoms): 1,035 s on 16 vCPUs (AMD EPYC).", "a film's r²SCAN+rVV10 relaxation in VASP, with steps from PET-MAD, 8 runs (72 atoms): 969 to 1,525 s each on 32 vCPUs (AMD EPYC, Intel Xeon).", "a search of the dopants' sites with the learned potential PET-MAD, 6 runs (72 atoms): 110 to 217 s each on 32 vCPUs (AMD EPYC, Intel Xeon).", "a search of the dopants' sites with the learned potential PET-MAD, 3 runs (72 atoms): 59 to 79 s each on 8 vCPUs (AMD EPYC, Intel Xeon).", "a film's single points in VASP, in r²SCAN+rVV10, r²SCAN, PBEsol and the LDA, with Bader's charges by critic2, 4 runs (72 atoms): 1,786 to 2,061 s each on 32 vCPUs (AMD EPYC, Intel Xeon).", "a film's one-shot HSE06 single point in VASP, after one in r²SCAN+rVV10, 4 runs (72 atoms): 1,256 to 1,950 s each on 32 vCPUs (AMD EPYC, Intel Xeon).", "a crystal's single points in VASP, in r²SCAN+rVV10, r²SCAN, PBEsol and the LDA, with Bader's charges by critic2, 2 runs (6 to 12 atoms): 170 to 192 s each on 8 vCPUs (AMD EPYC).", "a crystal's one-shot HSE06 single point in VASP, after one in r²SCAN+rVV10, 2 runs (6 to 12 atoms): 230 to 351 s each on 8 vCPUs (AMD EPYC, Intel Xeon).", "a crystal's r²SCAN+rVV10 relaxation in VASP, with steps from PET-MAD (12 atoms): 287 s on 16 vCPUs (Intel Xeon).", "a crystal's single points in VASP, in r²SCAN+rVV10, r²SCAN, PBEsol and the LDA, with Bader's charges by critic2 (12 atoms): 150 s on 16 vCPUs (Intel Xeon).", "a crystal's one-shot HSE06 single point in VASP, after one in r²SCAN+rVV10 (12 atoms): 92 s on 16 vCPUs (AMD EPYC)."]}